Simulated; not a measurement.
{"formula": "LaRh2Sn", "space_group": "R-3m", "property": "orbital make-up of the electronic states", "method": {"name": "r²SCAN, with Löwdin's projections of the states", "program": "our DFT code", "known_error": "In our tests on 61 crystals, our DFT code and VASP agreed within 0.05 eV on a centre and 1 point on a share nine times in ten, but another choice of orbitals often changes a share by 10 to 60% of itself, and typically moves a centre by 0.1 eV, or by 0.3 for an early metal's d and 0.7 for a metal's p."}, "notes": ["Our DFT code projects the states on free atoms' orbitals, made orthogonal by Löwdin's method, and our own script averages over energy, so counts and shares are approximate.", "A shell's centre is the mean energy of the middle 80% of its filled states, over all its element's atoms, and its marks are the means around their 10% and 90% points. Its count includes its share of the bonds, so a formally empty shell has one too.", "Energies are from the Fermi level, and states are counted down to −12 eV, or −17 for La 5d, Sn 5s and Sn 5p. A shell may have gaps between its marks, so its centre is a mean and needn't be a level. Weight in a distant band can pull a mark far out, and the centre too.", "Densities of states are of both spins, and are converged to about 5%, except beside narrow peaks and in dips. Those at the Fermi level are averaged over about 0.1 eV, so beside a steep edge they take in its tail.", "The rest of the states lies in shells that aren't named, such as most elements' outer s, or in no orbital, as between the atoms. Most metals' empty p shells aren't projected on, so their neighbours' counts and shares take in part of that weight.", "The d shell of La is wide enough to take in part of the neighbours' states, so its weight in the filled states and at the Fermi level can be too high.", "The f shell of La is empty in the free atom, so its count is mixed in from other states, and its weight in the filled states and at the Fermi level depends much on the projection.", "These states are calculated without spin–orbit coupling, which would split Sn 5p."], "values": {"filled_shells": {"La 5d": {"electrons_per_atom": 2.0, "centre_eV": -2.5, "lower_mark_eV": -5.9, "upper_mark_eV": -0.5}, "La 4f": {"electrons_per_atom": 0.2, "centre_eV": -1.81, "lower_mark_eV": -3.6, "upper_mark_eV": -0.5}, "Rh 4d": {"electrons_per_atom": 8.5, "centre_eV": -2.22, "lower_mark_eV": -4.0, "upper_mark_eV": -0.9}, "Sn 5s": {"electrons_per_atom": 1.3, "centre_eV": -8.22, "lower_mark_eV": -8.8, "upper_mark_eV": -4.6}, "Sn 5p": {"electrons_per_atom": 2.7, "centre_eV": -3.25, "lower_mark_eV": -4.9, "upper_mark_eV": -0.7}}, "states_at_the_fermi_level_per_eV_per_atom": 0.48, "mean_states_per_eV_per_atom_in_ranges_from_the_fermi_level": {"−1.5 to 0 eV": 1.17, "−0.3 to 0 eV": 0.38, "0 to 0.3 eV": 0.53, "0 to 1.5 eV": 0.64}, "shares_at_the_fermi_level_percent": {"Rh 4d": 39, "Sn 5p": 22, "La 5d": 22, "La 4f": 3, "Sn 5s": 1, "the rest": 13}, "states_at_the_fermi_level_per_eV_per_atom_of_its_element": {"La 5d": 0.42, "La 4f": 0.063, "Rh 4d": 0.37, "Sn 5s": 0.024, "Sn 5p": 0.42}}, "structure": {"cell": {"a": 4.553, "c": 14.427}, "sites": [["La", "3a", 0, 0, 0], ["Rh", "6c", 0, 0, 0.2049], ["Sn", "3b", 0, 0, 0.5]], "relaxed_in": "r²SCAN", "starting_structure": "a calculated one from the Alexandria database"}, "ground_state": {"method": "r²SCAN", "program": "our DFT code", "energy_above_hull_meV_per_atom": 49, "magnetic_order": "none"}, "notes_on_the_results": {"notes": ["Within 1.5 eV of the Fermi level the density of states, per eV and atom and averaged over about 0.1 eV, is highest (2.75) at −1.00 eV. It stays above half of that from −1.48 to −0.83 eV. Within 1.5 eV of the Fermi level it is lowest (0.35) at −0.25 eV.", "The remaining notes are on the crystal's structure and ground state.", "Another structure of this formula, one from Alexandria in space group P6_3/mmc, lies 10 meV per atom below the crystal."]}, "run_times": {"this_property": ["Our DFT code, r²SCAN single point with density of states (4 atoms, 9×9×9 k-mesh, 17×17×17 k-mesh for the density of states): 70 s on 4 vCPUs (Intel Xeon)."]}}